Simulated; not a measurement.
{"material": "amorphous Zn₀.₈Ga₀.₂O₁.₁ on GaN", "family": "amorphous insulators on GaN and silicon carbide", "design": {"channel": "GaN", "host": "Zn", "guest": "Ga", "share": 0.2, "nitrogen": 0}, "what": "one periodic stack of amorphous Zn₀.₈Ga₀.₂O₁.₁ and GaN(0001), with two interfaces", "formula": "Ga134Zn56H18N120O86", "method": "Quenched from the melt with the learned potential PET-MAD, and partly relaxed in r²SCAN with the channel's inner planes held. The barriers use this stack's line-up, HSE06 edges for the channel, and dielectric-dependent PBE0 edges for the vibrating glass. The channel is two mirrored halves, whose backs are capped with hydrogen and face each other across a gap.", "check_against_measurements": {"summary": "Barriers for holes were compared with 18 photoemission values from three groups, mostly of simple oxides on GaN. A change of insulator within one group's values was 0.63 eV off, against 1.03 eV for predicting no change, but among the metal oxides alone it was hardly better than predicting no change. Barriers for electrons failed the same check (1.6 eV off, no better than no change), and oxynitrides, the interface's own dipole and the other properties are unchecked.", "properties": {"barrier for holes": {"bar": "missed, with an error in a change of 0.63 eV, where 0.5 was allowed and predicting no change gives 1.03", "least_change_taken_as_resolved": "0.65 eV"}}, "failed": {"barrier for electrons": "an error in a change of 1.63 eV, against a bar of 0.50 and 1.60 for predicting no change"}}, "known_limit": "Against 12 measured cases on GaN and SiC, ten of this method's conduction edges were within about 0.8 eV, as often high as low. MgO's was about 3 eV too low, and that of an oxide of Al and Ti 1.5 eV too high. So a change in the barrier for electrons between insulators was no better than predicting none.", "caveats": ["By our own rule, a cell is partly crystallised if its cations' strongest Bragg peak is over half a perfect crystal's. Glassy ones have 0.15 to 0.4 of it, and some lie between.", "The hybrid's gaps of these glasses can miss those of real films by about 2 eV either way. Silica's is 9.9 eV against a measured 8.9 (Afanas'ev and Stesmans, 2000), and MgO's barriers on GaN are 2.3 eV for holes and 0.1 for electrons, against a measured 1.2 and 2.8 (Supardan and colleagues, 2019)."], "against_photoemission": "This very pair wasn't compared. In the check's ZnO on GaN, the barrier for holes is 0.71 eV below one group's measured value. This design may miss by another amount.", "quench_ps": 13.8, "partly_crystallised": false, "strongest_bragg_peak_of_the_cations": 0.221, "barriers_ev": {"electrons": -0.686, "holes": 0.958}, "r2scan_gap_at_one_k_point_ev": 1.779, "largest_force_left_ev_angstrom": 0.124, "structure_from_learned_potential": {"lattice_angstrom": [[9.567, 5.524, 0.0], [-9.567, 5.524, 0.0], [0.0, 0.0, 49.015]], "sites_fractional": [["Ga", 0.0039, 0.5053, 0.5742], ["Ga", 0.1699, 0.835, 0.5711], ["Ga", 0.0006, 0.0021, 0.5708], ["Ga", 0.1667, 0.3335, 0.5721], ["Ga", 0.3315, 0.6658, 0.574], ["Ga", 0.3358, 0.1688, 0.5722], ["Ga", 0.5011, 0.5062, 0.5713], ["Ga", 0.6695, 0.8377, 0.5715], ["Ga", 0.5019, 0.0011, 0.5743], ["Ga", 0.6666, 0.3346, 0.5714], ["Ga", 0.8305, 0.6684, 0.5724], ["Ga", 0.8376, 0.1701, 0.5699], ["N", 0.1675, 0.6663, 0.5592], ["N", 0.3388, 0.0034, 0.5595], ["N", 0.1682, 0.1679, 0.5588], ["N", 0.3321, 0.5013, 0.5593], ["N", 0.4984, 0.834, 0.5604], ["N", 0.5026, 0.338, 0.5592], ["N", 0.6678, 0.6703, 0.5584], ["N", 0.8358, 0.0035, 0.558], ["N", 0.6664, 0.1673, 0.5596], ["N", 0.8352, 0.5021, 0.5603], ["N", 0.9992, 0.8336, 0.5591], ["N", 0.0028, 0.3397, 0.5593], ["Ga", 0.1668, 0.6659, 0.5197], ["Ga", 0.3347, 0.0007, 0.5197], ["Ga", 0.1671, 0.167, 0.5193], ["Ga", 0.333, 0.5006, 0.5196], ["Ga", 0.4991, 0.8333, 0.5201], ["Ga", 0.5002, 0.334, 0.5194], ["Ga", 0.667, 0.6671, 0.5191], ["Ga", 0.8336, 0.0, 0.5187], ["Ga", 0.6657, 0.166, 0.5195], ["Ga", 0.8343, 0.5006, 0.5199], ["Ga", 0.9997, 0.8331, 0.5194], ["Ga", 0.001, 0.3351, 0.5195], ["N", 0.0, 0.5, 0.5064], ["N", 0.1667, 0.8333, 0.5064], ["N", 0.0, 0.0, 0.5064], ["N", 0.1667, 0.3333, 0.5064], ["N", 0.3333, 0.6667, 0.5064], ["N", 0.3333, 0.1667, 0.5064], ["N", 0.5, 0.5, 0.5064], ["N", 0.6667, 0.8333, 0.5064], ["N", 0.5, 0.0, 0.5064], ["N", 0.6667, 0.3333, 0.5064], ["N", 0.8333, 0.6667, 0.5064], ["N", 0.8333, 0.1667, 0.5064], ["Ga", 0.0, 0.5, 0.4665], ["Ga", 0.1667, 0.8333, 0.4665], ["Ga", 0.0, 0.0, 0.4665], ["Ga", 0.1667, 0.3333, 0.4665], ["Ga", 0.3333, 0.6667, 0.4665], ["Ga", 0.3333, 0.1667, 0.4665], ["Ga", 0.5, 0.5, 0.4665], ["Ga", 0.6667, 0.8333, 0.4665], ["Ga", 0.5, 0.0, 0.4665], ["Ga", 0.6667, 0.3333, 0.4665], ["Ga", 0.8333, 0.6667, 0.4665], ["Ga", 0.8333, 0.1667, 0.4665], ["N", 0.1667, 0.6667, 0.4534], ["N", 0.3333, 1.0, 0.4534], ["N", 0.1667, 0.1667, 0.4534], ["N", 0.3333, 0.5, 0.4534], ["N", 0.5, 0.8333, 0.4534], ["N", 0.5, 0.3333, 0.4534], ["N", 0.6667, 0.6667, 0.4534], ["N", 0.8333, 1.0, 0.4534], ["N", 0.6667, 0.1667, 0.4534], ["N", 0.8333, 0.5, 0.4534], ["N", 0.0, 0.8333, 0.4534], ["N", 1.0, 0.3333, 0.4534], ["Ga", 0.1667, 0.6667, 0.4135], ["Ga", 0.3333, 1.0, 0.4135], ["Ga", 0.1667, 0.1667, 0.4135], ["Ga", 0.3333, 0.5, 0.4135], ["Ga", 0.5, 0.8333, 0.4135], ["Ga", 0.5, 0.3333, 0.4135], ["Ga", 0.6667, 0.6667, 0.4135], ["Ga", 0.8333, 1.0, 0.4135], ["Ga", 0.6667, 0.1667, 0.4135], ["Ga", 0.8333, 0.5, 0.4135], ["Ga", 0.0, 0.8333, 0.4135], ["Ga", 1.0, 0.3333, 0.4135], ["N", 0.0, 0.5, 0.4004], ["N", 0.1667, 0.8333, 0.4004], ["N", 0.0, 0.0, 0.4004], ["N", 0.1667, 0.3333, 0.4004], ["N", 0.3333, 0.6667, 0.4004], ["N", 0.3333, 0.1667, 0.4004], ["N", 0.5, 0.5, 0.4004], ["N", 0.6667, 0.8333, 0.4004], ["N", 0.5, 0.0, 0.4004], ["N", 0.6667, 0.3333, 0.4004], ["N", 0.8333, 0.6667, 0.4004], ["N", 0.8333, 0.1667, 0.4004], ["Ga", 0.0, 0.5, 0.3605], ["Ga", 0.1667, 0.8333, 0.3605], ["Ga", 0.0, 0.0, 0.3605], ["Ga", 0.1667, 0.3333, 0.3605], ["Ga", 0.3333, 0.6667, 0.3605], ["Ga", 0.3333, 0.1667, 0.3605], ["Ga", 0.5, 0.5, 0.3605], ["Ga", 0.6667, 0.8333, 0.3605], ["Ga", 0.5, 0.0, 0.3605], ["Ga", 0.6667, 0.3333, 0.3605], ["Ga", 0.8333, 0.6667, 0.3605], ["Ga", 0.8333, 0.1667, 0.3605], ["N", 0.1667, 0.6667, 0.3474], ["N", 0.3333, 1.0, 0.3474], ["N", 0.1667, 0.1667, 0.3474], ["N", 0.3333, 0.5, 0.3474], ["N", 0.5, 0.8333, 0.3474], ["N", 0.5, 0.3333, 0.3474], ["N", 0.6667, 0.6667, 0.3474], ["N", 0.8333, 1.0, 0.3474], ["N", 0.6667, 0.1667, 0.3474], ["N", 0.8333, 0.5, 0.3474], ["N", 0.0, 0.8333, 0.3474], ["N", 1.0, 0.3333, 0.3474], ["H", 0.3333, 1.0, 0.3266], ["H", 0.1667, 0.1667, 0.3266], ["H", 0.3333, 0.5, 0.3266], ["H", 0.5, 0.8333, 0.3266], ["H", 0.6667, 0.6667, 0.3266], ["H", 0.6667, 0.1667, 0.3266], ["H", 0.8333, 0.5, 0.3266], ["H", 0.0, 0.8333, 0.3266], ["H", 1.0, 0.3333, 0.3266], ["Ga", 0.9966, 0.4941, 0.0001], ["Ga", 0.1673, 0.8325, 0.0002], ["Ga", 0.9947, 0.9949, 0.9998], ["Ga", 0.1667, 0.3306, 0.0002], ["Ga", 0.33, 0.6612, 0.0006], ["Ga", 0.3298, 0.1639, 0.0003], ["Ga", 0.5038, 0.5017, 0.0005], ["Ga", 0.662, 0.8306, 0.9997], ["Ga", 0.4972, 0.9962, 0.9998], ["Ga", 0.6623, 0.3324, 0.9993], ["Ga", 0.837, 0.6679, 0.0002], ["Ga", 0.8328, 0.1613, 0.9992], ["N", 0.1633, 0.6621, 0.013], ["N", 0.3332, 0.9994, 0.0133], ["N", 0.1632, 0.1628, 0.0132], ["N", 0.3344, 0.4967, 0.0133], ["N", 0.4961, 0.83, 0.0135], ["N", 0.4978, 0.3314, 0.0128], ["N", 0.6696, 0.6681, 0.013], ["N", 0.8285, 0.9955, 0.0133], ["N", 0.6651, 0.1663, 0.0116], ["N", 0.8297, 0.496, 0.0129], ["N", 0.0008, 0.8323, 0.0134], ["N", 0.9989, 0.3291, 0.013], ["Ga", 0.1663, 0.6661, 0.0528], ["Ga", 0.3335, 0.9999, 0.0529], ["Ga", 0.1661, 0.1661, 0.0528], ["Ga", 0.3335, 0.4995, 0.053], ["Ga", 0.4998, 0.8331, 0.053], ["Ga", 0.4999, 0.333, 0.0528], ["Ga", 0.6675, 0.6675, 0.0528], ["Ga", 0.8328, 0.9995, 0.0528], ["Ga", 0.6667, 0.1668, 0.0522], ["Ga", 0.8328, 0.4994, 0.0527], ["Ga", 0.0002, 0.8335, 0.0529], ["Ga", 0.9999, 0.3326, 0.0527], ["N", 0.0, 0.5, 0.066], ["N", 0.1667, 0.8333, 0.066], ["N", 0.0, 0.0, 0.066], ["N", 0.1667, 0.3333, 0.066], ["N", 0.3333, 0.6667, 0.066], ["N", 0.3333, 0.1667, 0.066], ["N", 0.5, 0.5, 0.066], ["N", 0.6667, 0.8333, 0.066], ["N", 0.5, 0.0, 0.066], ["N", 0.6667, 0.3333, 0.066], ["N", 0.8333, 0.6667, 0.066], ["N", 0.8333, 0.1667, 0.066], ["Ga", 0.0, 0.5, 0.106], ["Ga", 0.1667, 0.8333, 0.106], ["Ga", 0.0, 0.0, 0.106], ["Ga", 0.1667, 0.3333, 0.106], ["Ga", 0.3333, 0.6667, 0.106], ["Ga", 0.3333, 0.1667, 0.106], ["Ga", 0.5, 0.5, 0.106], ["Ga", 0.6667, 0.8333, 0.106], ["Ga", 0.5, 0.0, 0.106], ["Ga", 0.6667, 0.3333, 0.106], ["Ga", 0.8333, 0.6667, 0.106], ["Ga", 0.8333, 0.1667, 0.106], ["N", 0.1667, 0.6667, 0.119], ["N", 0.3333, 1.0, 0.119], ["N", 0.1667, 0.1667, 0.119], ["N", 0.3333, 0.5, 0.119], ["N", 0.5, 0.8333, 0.119], ["N", 0.5, 0.3333, 0.119], ["N", 0.6667, 0.6667, 0.119], ["N", 0.8333, 1.0, 0.119], ["N", 0.6667, 0.1667, 0.119], ["N", 0.8333, 0.5, 0.119], ["N", 0.0, 0.8333, 0.119], ["N", 1.0, 0.3333, 0.119], ["Ga", 0.1667, 0.6667, 0.159], ["Ga", 0.3333, 1.0, 0.159], ["Ga", 0.1667, 0.1667, 0.159], ["Ga", 0.3333, 0.5, 0.159], ["Ga", 0.5, 0.8333, 0.159], ["Ga", 0.5, 0.3333, 0.159], ["Ga", 0.6667, 0.6667, 0.159], ["Ga", 0.8333, 1.0, 0.159], ["Ga", 0.6667, 0.1667, 0.159], ["Ga", 0.8333, 0.5, 0.159], ["Ga", 0.0, 0.8333, 0.159], ["Ga", 1.0, 0.3333, 0.159], ["N", 0.0, 0.5, 0.172], ["N", 0.1667, 0.8333, 0.172], ["N", 0.0, 0.0, 0.172], ["N", 0.1667, 0.3333, 0.172], ["N", 0.3333, 0.6667, 0.172], ["N", 0.3333, 0.1667, 0.172], ["N", 0.5, 0.5, 0.172], ["N", 0.6667, 0.8333, 0.172], ["N", 0.5, 0.0, 0.172], ["N", 0.6667, 0.3333, 0.172], ["N", 0.8333, 0.6667, 0.172], ["N", 0.8333, 0.1667, 0.172], ["Ga", 0.0, 0.5, 0.2119], ["Ga", 0.1667, 0.8333, 0.2119], ["Ga", 0.0, 0.0, 0.2119], ["Ga", 0.1667, 0.3333, 0.2119], ["Ga", 0.3333, 0.6667, 0.2119], ["Ga", 0.3333, 0.1667, 0.2119], ["Ga", 0.5, 0.5, 0.2119], ["Ga", 0.6667, 0.8333, 0.2119], ["Ga", 0.5, 0.0, 0.2119], ["Ga", 0.6667, 0.3333, 0.2119], ["Ga", 0.8333, 0.6667, 0.2119], ["Ga", 0.8333, 0.1667, 0.2119], ["N", 0.1667, 0.6667, 0.225], ["N", 0.3333, 1.0, 0.225], ["N", 0.1667, 0.1667, 0.225], ["N", 0.3333, 0.5, 0.225], ["N", 0.5, 0.8333, 0.225], ["N", 0.5, 0.3333, 0.225], ["N", 0.6667, 0.6667, 0.225], ["N", 0.8333, 1.0, 0.225], ["N", 0.6667, 0.1667, 0.225], ["N", 0.8333, 0.5, 0.225], ["N", 0.0, 0.8333, 0.225], ["N", 1.0, 0.3333, 0.225], ["H", 0.3333, 1.0, 0.2458], ["H", 0.1667, 0.1667, 0.2458], ["H", 0.3333, 0.5, 0.2458], ["H", 0.5, 0.8333, 0.2458], ["H", 0.6667, 0.6667, 0.2458], ["H", 0.6667, 0.1667, 0.2458], ["H", 0.8333, 0.5, 0.2458], ["H", 0.0, 0.8333, 0.2458], ["H", 1.0, 0.3333, 0.2458], ["O", 0.085, 0.7176, 0.7665], ["Zn", 0.0088, 0.8066, 0.7442], ["Zn", 0.6529, 0.6889, 0.6285], ["Zn", 0.1117, 0.9448, 0.678], ["Ga", 0.6483, 0.752, 0.8394], ["Zn", 0.9387, 0.2789, 0.881], ["Zn", 0.0415, 0.8959, 0.8385], ["O", 0.1183, 0.1655, 0.9104], ["Ga", 0.2442, 0.6504, 0.9016], ["Zn", 0.1464, 0.1473, 0.9478], ["Zn", 0.8732, 0.6912, 0.6753], ["O", 0.7519, 0.5548, 0.91], ["O", 0.313, 0.3827, 0.8591], ["O", 0.6526, 0.3437, 0.9585], ["O", 0.1069, 0.0163, 0.7452], ["O", 0.5299, 0.7456, 0.6542], ["O", 0.591, 0.7881, 0.7743], ["O", 0.8057, 0.8863, 0.8202], ["O", 0.0559, 0.1981, 0.8091], ["Zn", 0.359, 0.0864, 0.8786], ["O", 0.6449, 0.8358, 0.962], ["O", 0.5306, 0.0117, 0.6133], ["Zn", 0.3867, 0.2863, 0.7723], ["Zn", 0.1613, 0.7036, 0.6341], ["O", 0.7927, 0.2938, 0.7098], ["Zn", 0.1853, 0.8449, 0.7973], ["Zn", 0.5036, 0.5667, 0.6754], ["Zn", 0.1304, 0.2626, 0.6838], ["O", 0.6511, 0.4323, 0.8515], ["Zn", 0.0483, 0.5957, 0.85], ["Zn", 0.26, 0.3373, 0.8966], ["O", 0.8779, 0.9991, 0.7646], ["Zn", 0.0649, 0.3904, 0.9403], ["O", 0.3177, 0.1544, 0.9626], ["O", 0.7069, 0.7075, 0.6744], ["O", 0.343, 0.6518, 0.9631], ["O", 0.4921, 0.4843, 0.7609], ["O", 0.6473, 0.1095, 0.7567], ["O", 0.3438, 0.1885, 0.6091], ["Zn", 0.378, 0.1123, 0.8234], ["O", 0.3193, 0.5845, 0.7561], ["Zn", 0.6928, 0.9684, 0.7499], ["O", 0.0011, 0.0041, 0.6093], ["Zn", 0.7037, 0.2863, 0.8484], ["O", 0.1687, 0.8298, 0.9629], ["O", 0.4163, 0.1533, 0.7511], ["O", 0.2959, 0.7652, 0.6649], ["O", 0.5276, 0.512, 0.9626], ["O", 0.2268, 0.6348, 0.8636], ["O", 0.8421, 0.1753, 0.6077], ["O", 0.9543, 0.8585, 0.8724], ["Zn", 0.9147, 0.6177, 0.7925], ["O", 0.5611, 0.85, 0.8494], ["Zn", 0.5011, 0.352, 0.6243], ["Ga", 0.6588, 0.864, 0.6798], ["O", 0.5403, 0.2488, 0.6938], ["O", 0.2001, 0.2732, 0.7652], ["Zn", 0.8018, 0.7427, 0.8951], ["Ga", 0.5962, 0.4451, 0.8175], ["O", 0.1646, 0.1281, 0.6634], ["O", 0.2781, 0.2699, 0.7109], ["O", 0.8172, 0.0136, 0.6648], ["O", 0.5145, 0.1221, 0.8523], ["O", 0.7832, 0.5013, 0.6642], ["O", 0.7367, 0.1602, 0.8194], ["Zn", 0.1728, 0.2107, 0.8426], ["Zn", 0.3731, 0.2345, 0.6783], ["O", 0.0352, 0.7114, 0.8236], ["O", 0.9578, 0.1843, 0.7077], ["Ga", 0.2752, 0.1138, 0.727], ["O", 0.5785, 0.607, 0.8131], ["O", 0.4225, 0.3971, 0.6555], ["O", 0.3957, 0.5839, 0.7036], ["Zn", 0.7869, 0.2889, 0.9474], ["Zn", 0.5624, 0.4716, 0.8811], ["O", 0.448, 0.3996, 0.913], ["O", 0.0415, 0.7825, 0.6559], ["O", 0.0818, 0.6539, 0.9098], ["Zn", 0.1753, 0.1653, 0.6251], ["O", 0.8315, 0.1567, 0.9615], ["Zn", 0.7818, 0.2507, 0.7839], ["Ga", 0.6874, 0.1758, 0.6246], ["Zn", 0.8401, 0.0101, 0.6261], ["Zn", 0.8935, 0.5017, 0.8992], ["Zn", 0.0032, 0.837, 0.6212], ["O", 0.8278, 0.7131, 0.7682], ["O", 0.6239, 0.6716, 0.8733], ["Zn", 0.2286, 0.5843, 0.685], ["O", 0.6895, 0.852, 0.6082], ["O", 0.4071, 0.0917, 0.914], ["Ga", 0.4798, 0.8196, 0.9489], ["O", 0.2279, 0.4844, 0.9145], ["O", 0.8975, 0.4164, 0.8622], ["O", 0.6636, 0.3257, 0.6108], ["Zn", 0.3159, 0.4854, 0.6297], ["Ga", 0.0711, 0.0859, 0.7792], ["Zn", 0.4666, 0.7338, 0.7313], ["O", 0.1662, 0.8345, 0.6077], ["O", 0.9801, 0.4792, 0.9624], ["Zn", 0.8664, 0.0924, 0.8274], ["Zn", 0.9725, 0.0241, 0.8893], ["O", 0.1565, 0.3241, 0.6099], ["Zn", 0.3608, 0.4954, 0.9449], ["Zn", 0.3167, 0.9794, 0.9448], ["O", 0.4794, 0.9753, 0.9621], ["O", 0.9462, 0.8409, 0.7084], ["Zn", 0.3286, 0.4367, 0.7328], ["O", 0.7323, 0.53, 0.721], ["Zn", 0.0224, 0.6653, 0.9471], ["Zn", 0.5432, 0.9896, 0.8305], ["Ga", 0.7978, 0.1568, 0.6845], ["Zn", 0.9726, 0.3607, 0.7294], ["Zn", 0.9511, 0.0179, 0.7228], ["Zn", 0.0055, 0.3494, 0.6319], ["O", 0.0007, 0.5102, 0.6132], ["O", 0.9755, 0.3571, 0.7704], ["O", 0.3785, 0.8514, 0.7342], ["O", 0.7782, 0.9122, 0.9073], ["Zn", 0.7381, 0.7046, 0.7165], ["O", 0.23, 0.07, 0.8508], ["Zn", 0.6788, 0.5082, 0.7585], ["Ga", 0.4471, 0.5983, 0.7841], ["O", 0.6737, 0.8388, 0.719], ["Ga", 0.1316, 0.3656, 0.7871], ["O", 0.9735, 0.1577, 0.8613], ["O", 0.6035, 0.0087, 0.6917], ["O", 0.7316, 0.4435, 0.7919], ["O", 0.1814, 0.3362, 0.9623], ["Ga", 0.6861, 0.5268, 0.9461], ["O", 0.282, 0.0105, 0.6982], ["O", 0.1038, 0.5394, 0.7154], ["O", 0.3862, 0.9588, 0.8026], ["Zn", 0.4591, 0.2599, 0.9346], ["O", 0.429, 0.2913, 0.8093], ["O", 0.8065, 0.2593, 0.6536], ["O", 0.8206, 0.6653, 0.6109], ["O", 0.8476, 0.6584, 0.9625], ["Ga", 0.7179, 0.3996, 0.6947], ["O", 0.8984, 0.3349, 0.9143], ["O", 0.5037, 0.5216, 0.609], ["Zn", 0.3783, 0.9033, 0.6944], ["Zn", 0.1968, 0.6614, 0.7453], ["O", 0.1578, 0.4193, 0.6602], ["O", 0.1003, 0.9665, 0.8009], ["Zn", 0.8179, 0.9832, 0.945], ["Zn", 0.5925, 0.8322, 0.8894], ["O", 0.9808, 0.9962, 0.9628], ["Zn", 0.5885, 0.15, 0.7209], ["Zn", 0.2902, 0.5277, 0.8455], ["Zn", 0.8313, 0.5028, 0.6274], ["O", 0.3171, 0.6558, 0.6119], ["Zn", 0.4464, 0.8282, 0.633], ["Ga", 0.7715, 0.8268, 0.7843], ["O", 0.279, 0.5096, 0.8064], ["Zn", 0.4383, 0.9925, 0.7644], ["O", 0.4297, 0.7869, 0.9118]]}, "structure_after_r2scan": {"lattice_angstrom": [[9.567, 5.524, 0.0], [-9.567, 5.524, 0.0], [0.0, 0.0, 49.015]], "sites_fractional": [["Ga", 0.0039, 0.5053, 0.5742], ["Ga", 0.1699, 0.835, 0.5711], ["Ga", 0.0006, 0.0021, 0.5708], ["Ga", 0.1667, 0.3335, 0.5721], ["Ga", 0.3315, 0.6658, 0.574], ["Ga", 0.3358, 0.1688, 0.5722], ["Ga", 0.5011, 0.5062, 0.5713], ["Ga", 0.6695, 0.8377, 0.5715], ["Ga", 0.5019, 0.0011, 0.5743], ["Ga", 0.6666, 0.3346, 0.5714], ["Ga", 0.8305, 0.6684, 0.5724], ["Ga", 0.8376, 0.1701, 0.5699], ["N", 0.1675, 0.6663, 0.5592], ["N", 0.3388, 0.0034, 0.5595], ["N", 0.1682, 0.1679, 0.5588], ["N", 0.3321, 0.5013, 0.5593], ["N", 0.4984, 0.834, 0.5604], ["N", 0.5026, 0.338, 0.5592], ["N", 0.6678, 0.6703, 0.5584], ["N", 0.8358, 0.0035, 0.558], ["N", 0.6664, 0.1673, 0.5596], ["N", 0.8352, 0.5021, 0.5603], ["N", 0.9992, 0.8336, 0.5591], ["N", 0.0028, 0.3397, 0.5593], ["Ga", 0.1668, 0.6659, 0.5197], ["Ga", 0.3347, 0.0007, 0.5197], ["Ga", 0.1671, 0.167, 0.5193], ["Ga", 0.333, 0.5006, 0.5196], ["Ga", 0.4991, 0.8333, 0.5201], ["Ga", 0.5002, 0.334, 0.5194], ["Ga", 0.667, 0.6671, 0.5191], ["Ga", 0.8336, 0.0, 0.5187], ["Ga", 0.6657, 0.166, 0.5195], ["Ga", 0.8343, 0.5006, 0.5199], ["Ga", 0.9997, 0.8331, 0.5194], ["Ga", 0.001, 0.3351, 0.5195], ["N", 0.0, 0.5, 0.5064], ["N", 0.1667, 0.8333, 0.5064], ["N", 0.0, 0.0, 0.5064], ["N", 0.1667, 0.3333, 0.5064], ["N", 0.3333, 0.6667, 0.5064], ["N", 0.3333, 0.1667, 0.5064], ["N", 0.5, 0.5, 0.5064], ["N", 0.6667, 0.8333, 0.5064], ["N", 0.5, 0.0, 0.5064], ["N", 0.6667, 0.3333, 0.5064], ["N", 0.8333, 0.6667, 0.5064], ["N", 0.8333, 0.1667, 0.5064], ["Ga", 0.0, 0.5, 0.4665], ["Ga", 0.1667, 0.8333, 0.4665], ["Ga", 0.0, 0.0, 0.4665], ["Ga", 0.1667, 0.3333, 0.4665], ["Ga", 0.3333, 0.6667, 0.4665], ["Ga", 0.3333, 0.1667, 0.4665], ["Ga", 0.5, 0.5, 0.4665], ["Ga", 0.6667, 0.8333, 0.4665], ["Ga", 0.5, 0.0, 0.4665], ["Ga", 0.6667, 0.3333, 0.4665], ["Ga", 0.8333, 0.6667, 0.4665], ["Ga", 0.8333, 0.1667, 0.4665], ["N", 0.1667, 0.6667, 0.4534], ["N", 0.3333, 1.0, 0.4534], ["N", 0.1667, 0.1667, 0.4534], ["N", 0.3333, 0.5, 0.4534], ["N", 0.5, 0.8333, 0.4534], ["N", 0.5, 0.3333, 0.4534], ["N", 0.6667, 0.6667, 0.4534], ["N", 0.8333, 1.0, 0.4534], ["N", 0.6667, 0.1667, 0.4534], ["N", 0.8333, 0.5, 0.4534], ["N", 0.0, 0.8333, 0.4534], ["N", 1.0, 0.3333, 0.4534], ["Ga", 0.1667, 0.6667, 0.4135], ["Ga", 0.3333, 1.0, 0.4135], ["Ga", 0.1667, 0.1667, 0.4135], ["Ga", 0.3333, 0.5, 0.4135], ["Ga", 0.5, 0.8333, 0.4135], ["Ga", 0.5, 0.3333, 0.4135], ["Ga", 0.6667, 0.6667, 0.4135], ["Ga", 0.8333, 1.0, 0.4135], ["Ga", 0.6667, 0.1667, 0.4135], ["Ga", 0.8333, 0.5, 0.4135], ["Ga", 0.0, 0.8333, 0.4135], ["Ga", 1.0, 0.3333, 0.4135], ["N", 0.0, 0.5, 0.4004], ["N", 0.1667, 0.8333, 0.4004], ["N", 0.0, 0.0, 0.4004], ["N", 0.1667, 0.3333, 0.4004], ["N", 0.3333, 0.6667, 0.4004], ["N", 0.3333, 0.1667, 0.4004], ["N", 0.5, 0.5, 0.4004], ["N", 0.6667, 0.8333, 0.4004], ["N", 0.5, 0.0, 0.4004], ["N", 0.6667, 0.3333, 0.4004], ["N", 0.8333, 0.6667, 0.4004], ["N", 0.8333, 0.1667, 0.4004], ["Ga", 0.0, 0.5, 0.3605], ["Ga", 0.1667, 0.8333, 0.3605], ["Ga", 0.0, 0.0, 0.3605], ["Ga", 0.1667, 0.3333, 0.3605], ["Ga", 0.3333, 0.6667, 0.3605], ["Ga", 0.3333, 0.1667, 0.3605], ["Ga", 0.5, 0.5, 0.3605], ["Ga", 0.6667, 0.8333, 0.3605], ["Ga", 0.5, 0.0, 0.3605], ["Ga", 0.6667, 0.3333, 0.3605], ["Ga", 0.8333, 0.6667, 0.3605], ["Ga", 0.8333, 0.1667, 0.3605], ["N", 0.1667, 0.6667, 0.3474], ["N", 0.3333, 1.0, 0.3474], ["N", 0.1667, 0.1667, 0.3474], ["N", 0.3333, 0.5, 0.3474], ["N", 0.5, 0.8333, 0.3474], ["N", 0.5, 0.3333, 0.3474], ["N", 0.6667, 0.6667, 0.3474], ["N", 0.8333, 1.0, 0.3474], ["N", 0.6667, 0.1667, 0.3474], ["N", 0.8333, 0.5, 0.3474], ["N", 0.0, 0.8333, 0.3474], ["N", 1.0, 0.3333, 0.3474], ["H", 0.3333, 1.0, 0.3266], ["H", 0.1667, 0.1667, 0.3266], ["H", 0.3333, 0.5, 0.3266], ["H", 0.5, 0.8333, 0.3266], ["H", 0.6667, 0.6667, 0.3266], ["H", 0.6667, 0.1667, 0.3266], ["H", 0.8333, 0.5, 0.3266], ["H", 0.0, 0.8333, 0.3266], ["H", 1.0, 0.3333, 0.3266], ["Ga", 0.9966, 0.4941, 0.0001], ["Ga", 0.1673, 0.8325, 0.0002], ["Ga", 0.9947, 0.9949, 0.9998], ["Ga", 0.1667, 0.3306, 0.0002], ["Ga", 0.33, 0.6612, 0.0006], ["Ga", 0.3298, 0.1639, 0.0003], ["Ga", 0.5038, 0.5017, 0.0005], ["Ga", 0.662, 0.8306, 0.9997], ["Ga", 0.4972, 0.9962, 0.9998], ["Ga", 0.6623, 0.3324, 0.9993], ["Ga", 0.837, 0.6679, 0.0002], ["Ga", 0.8328, 0.1613, 0.9992], ["N", 0.1633, 0.6621, 0.013], ["N", 0.3332, 0.9994, 0.0133], ["N", 0.1632, 0.1628, 0.0132], ["N", 0.3344, 0.4967, 0.0133], ["N", 0.4961, 0.83, 0.0135], ["N", 0.4978, 0.3314, 0.0128], ["N", 0.6696, 0.6681, 0.013], ["N", 0.8285, 0.9955, 0.0133], ["N", 0.6651, 0.1663, 0.0116], ["N", 0.8297, 0.496, 0.0129], ["N", 0.0008, 0.8323, 0.0134], ["N", 0.9989, 0.3291, 0.013], ["Ga", 0.1663, 0.6661, 0.0528], ["Ga", 0.3335, 0.9999, 0.0529], ["Ga", 0.1661, 0.1661, 0.0528], ["Ga", 0.3335, 0.4995, 0.053], ["Ga", 0.4998, 0.8331, 0.053], ["Ga", 0.4999, 0.333, 0.0528], ["Ga", 0.6675, 0.6675, 0.0528], ["Ga", 0.8328, 0.9995, 0.0528], ["Ga", 0.6667, 0.1668, 0.0522], ["Ga", 0.8328, 0.4994, 0.0527], ["Ga", 0.0002, 0.8335, 0.0529], ["Ga", 0.9999, 0.3326, 0.0527], ["N", 0.0, 0.5, 0.066], ["N", 0.1667, 0.8333, 0.066], ["N", 0.0, 0.0, 0.066], ["N", 0.1667, 0.3333, 0.066], ["N", 0.3333, 0.6667, 0.066], ["N", 0.3333, 0.1667, 0.066], ["N", 0.5, 0.5, 0.066], ["N", 0.6667, 0.8333, 0.066], ["N", 0.5, 0.0, 0.066], ["N", 0.6667, 0.3333, 0.066], ["N", 0.8333, 0.6667, 0.066], ["N", 0.8333, 0.1667, 0.066], ["Ga", 0.0, 0.5, 0.106], ["Ga", 0.1667, 0.8333, 0.106], ["Ga", 0.0, 0.0, 0.106], ["Ga", 0.1667, 0.3333, 0.106], ["Ga", 0.3333, 0.6667, 0.106], ["Ga", 0.3333, 0.1667, 0.106], ["Ga", 0.5, 0.5, 0.106], ["Ga", 0.6667, 0.8333, 0.106], ["Ga", 0.5, 0.0, 0.106], ["Ga", 0.6667, 0.3333, 0.106], ["Ga", 0.8333, 0.6667, 0.106], ["Ga", 0.8333, 0.1667, 0.106], ["N", 0.1667, 0.6667, 0.119], ["N", 0.3333, 1.0, 0.119], ["N", 0.1667, 0.1667, 0.119], ["N", 0.3333, 0.5, 0.119], ["N", 0.5, 0.8333, 0.119], ["N", 0.5, 0.3333, 0.119], ["N", 0.6667, 0.6667, 0.119], ["N", 0.8333, 1.0, 0.119], ["N", 0.6667, 0.1667, 0.119], ["N", 0.8333, 0.5, 0.119], ["N", 0.0, 0.8333, 0.119], ["N", 1.0, 0.3333, 0.119], ["Ga", 0.1667, 0.6667, 0.159], ["Ga", 0.3333, 1.0, 0.159], ["Ga", 0.1667, 0.1667, 0.159], ["Ga", 0.3333, 0.5, 0.159], ["Ga", 0.5, 0.8333, 0.159], ["Ga", 0.5, 0.3333, 0.159], ["Ga", 0.6667, 0.6667, 0.159], ["Ga", 0.8333, 1.0, 0.159], ["Ga", 0.6667, 0.1667, 0.159], ["Ga", 0.8333, 0.5, 0.159], ["Ga", 0.0, 0.8333, 0.159], ["Ga", 1.0, 0.3333, 0.159], ["N", 0.0, 0.5, 0.172], ["N", 0.1667, 0.8333, 0.172], ["N", 0.0, 0.0, 0.172], ["N", 0.1667, 0.3333, 0.172], ["N", 0.3333, 0.6667, 0.172], ["N", 0.3333, 0.1667, 0.172], ["N", 0.5, 0.5, 0.172], ["N", 0.6667, 0.8333, 0.172], ["N", 0.5, 0.0, 0.172], ["N", 0.6667, 0.3333, 0.172], ["N", 0.8333, 0.6667, 0.172], ["N", 0.8333, 0.1667, 0.172], ["Ga", 0.0, 0.5, 0.2119], ["Ga", 0.1667, 0.8333, 0.2119], ["Ga", 0.0, 0.0, 0.2119], ["Ga", 0.1667, 0.3333, 0.2119], ["Ga", 0.3333, 0.6667, 0.2119], ["Ga", 0.3333, 0.1667, 0.2119], ["Ga", 0.5, 0.5, 0.2119], ["Ga", 0.6667, 0.8333, 0.2119], ["Ga", 0.5, 0.0, 0.2119], ["Ga", 0.6667, 0.3333, 0.2119], ["Ga", 0.8333, 0.6667, 0.2119], ["Ga", 0.8333, 0.1667, 0.2119], ["N", 0.1667, 0.6667, 0.225], ["N", 0.3333, 1.0, 0.225], ["N", 0.1667, 0.1667, 0.225], ["N", 0.3333, 0.5, 0.225], ["N", 0.5, 0.8333, 0.225], ["N", 0.5, 0.3333, 0.225], ["N", 0.6667, 0.6667, 0.225], ["N", 0.8333, 1.0, 0.225], ["N", 0.6667, 0.1667, 0.225], ["N", 0.8333, 0.5, 0.225], ["N", 0.0, 0.8333, 0.225], ["N", 1.0, 0.3333, 0.225], ["H", 0.3333, 1.0, 0.2458], ["H", 0.1667, 0.1667, 0.2458], ["H", 0.3333, 0.5, 0.2458], ["H", 0.5, 0.8333, 0.2458], ["H", 0.6667, 0.6667, 0.2458], ["H", 0.6667, 0.1667, 0.2458], ["H", 0.8333, 0.5, 0.2458], ["H", 0.0, 0.8333, 0.2458], ["H", 1.0, 0.3333, 0.2458], ["O", 0.085, 0.7176, 0.7665], ["Zn", 0.0088, 0.8066, 0.7442], ["Zn", 0.6529, 0.6889, 0.6285], ["Zn", 0.1117, 0.9448, 0.678], ["Ga", 0.6483, 0.752, 0.8394], ["Zn", 0.9387, 0.2789, 0.881], ["Zn", 0.0415, 0.8959, 0.8385], ["O", 0.1183, 0.1655, 0.9104], ["Ga", 0.2442, 0.6504, 0.9016], ["Zn", 0.1464, 0.1473, 0.9478], ["Zn", 0.8732, 0.6912, 0.6753], ["O", 0.7519, 0.5548, 0.91], ["O", 0.313, 0.3827, 0.8591], ["O", 0.6526, 0.3437, 0.9585], ["O", 0.1069, 0.0163, 0.7452], ["O", 0.5299, 0.7456, 0.6542], ["O", 0.591, 0.7881, 0.7743], ["O", 0.8057, 0.8863, 0.8202], ["O", 0.0559, 0.1981, 0.8091], ["Zn", 0.359, 0.0864, 0.8786], ["O", 0.6449, 0.8358, 0.962], ["O", 0.5306, 0.0117, 0.6133], ["Zn", 0.3867, 0.2863, 0.7723], ["Zn", 0.1613, 0.7036, 0.6341], ["O", 0.7927, 0.2938, 0.7098], ["Zn", 0.1853, 0.8449, 0.7973], ["Zn", 0.5036, 0.5667, 0.6754], ["Zn", 0.1304, 0.2626, 0.6838], ["O", 0.6511, 0.4323, 0.8515], ["Zn", 0.0483, 0.5957, 0.85], ["Zn", 0.26, 0.3373, 0.8966], ["O", 0.8779, 0.9991, 0.7646], ["Zn", 0.0649, 0.3904, 0.9403], ["O", 0.3177, 0.1544, 0.9626], ["O", 0.7069, 0.7075, 0.6744], ["O", 0.343, 0.6518, 0.9631], ["O", 0.4921, 0.4843, 0.7609], ["O", 0.6473, 0.1095, 0.7567], ["O", 0.3438, 0.1885, 0.6091], ["Zn", 0.378, 0.1123, 0.8234], ["O", 0.3193, 0.5845, 0.7561], ["Zn", 0.6928, 0.9684, 0.7499], ["O", 0.0011, 0.0041, 0.6093], ["Zn", 0.7037, 0.2863, 0.8484], ["O", 0.1687, 0.8298, 0.9629], ["O", 0.4163, 0.1533, 0.7511], ["O", 0.2959, 0.7652, 0.6649], ["O", 0.5276, 0.512, 0.9626], ["O", 0.2268, 0.6348, 0.8636], ["O", 0.8421, 0.1753, 0.6077], ["O", 0.9543, 0.8585, 0.8724], ["Zn", 0.9147, 0.6177, 0.7925], ["O", 0.5611, 0.85, 0.8494], ["Zn", 0.5011, 0.352, 0.6243], ["Ga", 0.6588, 0.864, 0.6798], ["O", 0.5403, 0.2488, 0.6938], ["O", 0.2001, 0.2732, 0.7652], ["Zn", 0.8018, 0.7427, 0.8951], ["Ga", 0.5962, 0.4451, 0.8175], ["O", 0.1646, 0.1281, 0.6634], ["O", 0.2781, 0.2699, 0.7109], ["O", 0.8172, 0.0136, 0.6648], ["O", 0.5145, 0.1221, 0.8523], ["O", 0.7832, 0.5013, 0.6642], ["O", 0.7367, 0.1602, 0.8194], ["Zn", 0.1728, 0.2107, 0.8426], ["Zn", 0.3731, 0.2345, 0.6783], ["O", 0.0352, 0.7114, 0.8236], ["O", 0.9578, 0.1843, 0.7077], ["Ga", 0.2752, 0.1138, 0.727], ["O", 0.5785, 0.607, 0.8131], ["O", 0.4225, 0.3971, 0.6555], ["O", 0.3957, 0.5839, 0.7036], ["Zn", 0.7869, 0.2889, 0.9474], ["Zn", 0.5624, 0.4716, 0.8811], ["O", 0.448, 0.3996, 0.913], ["O", 0.0415, 0.7825, 0.6559], ["O", 0.0818, 0.6539, 0.9098], ["Zn", 0.1753, 0.1653, 0.6251], ["O", 0.8315, 0.1567, 0.9615], ["Zn", 0.7818, 0.2507, 0.7839], ["Ga", 0.6874, 0.1758, 0.6246], ["Zn", 0.8401, 0.0101, 0.6261], ["Zn", 0.8935, 0.5017, 0.8992], ["Zn", 0.0032, 0.837, 0.6212], ["O", 0.8278, 0.7131, 0.7682], ["O", 0.6239, 0.6716, 0.8733], ["Zn", 0.2286, 0.5843, 0.685], ["O", 0.6895, 0.852, 0.6082], ["O", 0.4071, 0.0917, 0.914], ["Ga", 0.4798, 0.8196, 0.9489], ["O", 0.2279, 0.4844, 0.9145], ["O", 0.8975, 0.4164, 0.8622], ["O", 0.6636, 0.3257, 0.6108], ["Zn", 0.3159, 0.4854, 0.6297], ["Ga", 0.0711, 0.0859, 0.7792], ["Zn", 0.4666, 0.7338, 0.7313], ["O", 0.1662, 0.8345, 0.6077], ["O", 0.9801, 0.4792, 0.9624], ["Zn", 0.8664, 0.0924, 0.8274], ["Zn", 0.9725, 0.0241, 0.8893], ["O", 0.1565, 0.3241, 0.6099], ["Zn", 0.3608, 0.4954, 0.9449], ["Zn", 0.3167, 0.9794, 0.9448], ["O", 0.4794, 0.9753, 0.9621], ["O", 0.9462, 0.8409, 0.7084], ["Zn", 0.3286, 0.4367, 0.7328], ["O", 0.7323, 0.53, 0.721], ["Zn", 0.0224, 0.6653, 0.9471], ["Zn", 0.5432, 0.9896, 0.8305], ["Ga", 0.7978, 0.1568, 0.6845], ["Zn", 0.9726, 0.3607, 0.7294], ["Zn", 0.9511, 0.0179, 0.7228], ["Zn", 0.0055, 0.3494, 0.6319], ["O", 0.0007, 0.5102, 0.6132], ["O", 0.9755, 0.3571, 0.7704], ["O", 0.3785, 0.8514, 0.7342], ["O", 0.7782, 0.9122, 0.9073], ["Zn", 0.7381, 0.7046, 0.7165], ["O", 0.23, 0.07, 0.8508], ["Zn", 0.6788, 0.5082, 0.7585], ["Ga", 0.4471, 0.5983, 0.7841], ["O", 0.6737, 0.8388, 0.719], ["Ga", 0.1316, 0.3656, 0.7871], ["O", 0.9735, 0.1577, 0.8613], ["O", 0.6035, 0.0087, 0.6917], ["O", 0.7316, 0.4435, 0.7919], ["O", 0.1814, 0.3362, 0.9623], ["Ga", 0.6861, 0.5268, 0.9461], ["O", 0.282, 0.0105, 0.6982], ["O", 0.1038, 0.5394, 0.7154], ["O", 0.3862, 0.9588, 0.8026], ["Zn", 0.4591, 0.2599, 0.9346], ["O", 0.429, 0.2913, 0.8093], ["O", 0.8065, 0.2593, 0.6536], ["O", 0.8206, 0.6653, 0.6109], ["O", 0.8476, 0.6584, 0.9625], ["Ga", 0.7179, 0.3996, 0.6947], ["O", 0.8984, 0.3349, 0.9143], ["O", 0.5037, 0.5216, 0.609], ["Zn", 0.3783, 0.9033, 0.6944], ["Zn", 0.1968, 0.6614, 0.7453], ["O", 0.1578, 0.4193, 0.6602], ["O", 0.1003, 0.9665, 0.8009], ["Zn", 0.8179, 0.9832, 0.945], ["Zn", 0.5925, 0.8322, 0.8894], ["O", 0.9808, 0.9962, 0.9628], ["Zn", 0.5885, 0.15, 0.7209], ["Zn", 0.2902, 0.5277, 0.8455], ["Zn", 0.8313, 0.5028, 0.6274], ["O", 0.3171, 0.6558, 0.6119], ["Zn", 0.4464, 0.8282, 0.633], ["Ga", 0.7715, 0.8268, 0.7843], ["O", 0.279, 0.5096, 0.8064], ["Zn", 0.4383, 0.9925, 0.7644], ["O", 0.4297, 0.7869, 0.9118]]}, "definitions": "The barrier for holes is the channel's valence edge less the insulator's, and that for electrons is the insulator's conduction edge less the channel's. By our own rule, the glass's valence edge passes over one filled level for every 20 anions, which in oxides usually puts it 0.2 to 0.7 eV under the highest, and with nitrogen can put it further. Its conduction edge passes over up to as many empty levels that are spread over fewer than ten atoms.", "run_times": ["r²SCAN and HSE06 on the channel's crystal (4 atoms): 11 s on 16 vCPUs (Intel Xeon).", "melt, quench and vibrations of the glass with PET-MAD, 6 runs (147 atoms): 1,848 to 3,832 s each on 4 vCPUs (AMD EPYC, Intel Xeon).", "r²SCAN relaxation of the glass in the DFT code, 6 runs (147 atoms): 253 to 1,046 s each on 16 vCPUs (Intel Xeon).", "levels of the glass in the DFT code, once with HSE06 and twice with dielectric-dependent PBE0, 6 runs (147 atoms): 1,104 to 1,417 s each on 16 vCPUs (Intel Xeon).", "melt and quench of the insulator on the channel with PET-MAD, 10 runs (324 atoms): 1,195 to 1,860 s each on 16 vCPUs (AMD EPYC, Intel Xeon).", "r²SCAN relaxation of the stack in the DFT code, 10 runs (414 atoms): 522 to 1,761 s each on 16 vCPUs (Intel Xeon)."]}